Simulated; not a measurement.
{"formula": "Na2Cr2US6", "space_group": "C2/m", "property": "lattice thermal conductivity", "of": {"temperature_K": 300}, "method": {"name": "harmonic phonons by finite displacements in r²SCAN", "program": "Our DFT code for the forces and phonopy 4.13 for the interpolation, with our own scripts for the force constants and sums", "known_error": "In our tests of r²SCAN, 11 of 136 crystals with a measured structure had an imaginary mode, and in 7 crystals whose lowest mode was at 20i to 73i cm⁻¹, VASP's lay within 9 cm⁻¹ of it."}, "notes": ["Wavevectors q are in the reciprocal axes of the conventional cell. After ≡ comes the shortest equivalent one.", "The vibrations are calculated without spin–orbit coupling, which can shift them with such heavy atoms.", "The remaining notes are on the crystal's structure and ground state.", "A partly filled 5f shell has several states in r²SCAN, and a calculation can end in one that is up to 0.1 eV per atom above the lowest, with another gap and another ranking of the magnetic orders.", "The ground state's moments on uranium are the spins alone, without the orbital moments that spin–orbit coupling brings. The real moments on uranium, and their order, may be quite different, or they may vanish.", "r²SCAN puts the filled 5f levels of uranium too high and the empty ones too low, so the real gap may be much wider than r²SCAN's.", "The ground state's two gaps alone don't show whether spin–orbit coupling has inverted the bands.", "r²SCAN can choose the wrong magnetic order, or give one to a crystal that really has none."], "caution": "Some of these results are doubtful; see the notes after them.", "values": {"conductivity_W_per_m_K": null}, "structure": {"cell": {"a": 6.244, "b": 11.103, "c": 7.03, "beta": 107.1}, "sites": [["Na", "4g", 0, 0.1622, 0], ["Cr", "4h", 0, 0.3333, 0.5], ["U", "2c", 0, 0, 0.5], ["S", "4i", 0.293, 0, 0.2905], ["S", "8j", 0.2447, 0.1822, 0.7064]], "relaxed_in": "r²SCAN", "starting_structure": "a calculated one from the Alexandria database"}, "ground_state": {"method": "r²SCAN", "program": "our DFT code", "energy_above_hull_meV_per_atom": 21, "magnetic_order": "ferromagnetic", "kind_of_order_is_decided_in_this_method": false}, "notes_on_the_results": {"notes": ["No conductivity was calculated, since the Boltzmann equation needs every phonon to be real.", "With so small a gap the electrons are smeared by 0.15 eV, as a metal's are, which can put some of them across it.", "There are imaginary modes at 1 of the 6 wavevectors that were calculated. The lowest calculated mode is 77i cm⁻¹ at the zone-boundary point q = (1, 0, 0) ≡ (0, 1, 0). It has 47% of its kinetic energy on Cr and 46% on S. Cr moves furthest. So the crystal would distort at 0 K, unless zero-point motion prevents it. Heat can make such a structure stable, which harmonic phonons can't show.", "The remaining notes are on the crystal's structure and ground state.", "The magnetic order is undecided, since the lowest states are too close to rank with confidence.", "The gap depends on the order: in r²SCAN and on the same k-points, another state, with opposed spins and no net moment, has a gap that is 0.07 eV wider."]}, "run_times": {"this_property": ["Our DFT code, r²SCAN single point, 91 runs (spin-polarised): from 91 s (11 atoms, 256 k-points) to 25 min (22 atoms, 128 k-points) on 16 vCPUs, summing to 16 h.", "phonopy, phonon spectrum and thermal properties from given force constants (11 atoms): 1 s on 4 vCPUs (AMD EPYC).", "phonopy, phonon density of states from given force constants (11 atoms): 1 s on 4 vCPUs (AMD EPYC).", "Together these used 262 vCPU-hours."]}}